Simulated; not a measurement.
{"formula": "BeSnP2", "space_group": "I-42d", "property": "lattice thermal conductivity", "of": {"temperature_K": 600}, "method": {"name": "the phonons' Boltzmann equation with three-phonon, four-phonon and isotope scattering, and wave-like tunnelling between branches, on forces from r²SCAN", "program": "The DFT code, phono3py 4.13 and FourPhonon 1.3, with our own scripts for the force constants", "known_error": "In our test of r²SCAN near 300 K on 44 crystals that are bonded in three dimensions, it lay typically 13% above single crystals' measured values and 50% above polycrystals', and one in ten was off by a factor of 2."}, "notes": ["The crystal is taken as perfectly ordered, and any mixing of its elements on one kind of site, as in a solid solution, would usually lower the conductivity, and greatly if their masses differ widely.", "The conductivity is a mean over directions, for the perfect lattice as it is at 0 K, whether or not that survives to this temperature.", "The force constants were fitted to the forces in 140 randomly displaced supercells, with Born charges found by perturbation theory with r²SCAN.", "The strongest bonds set the cubic forces' share, which says little of a loosely held atom.", "The carriers' medians are weighted by the heat that each mode carries, and that of the free path needn't be the product of the other two. These medians follow whichever modes still carry the heat, so more scattering can raise them.", "Branches are counted from the lowest at each wavevector.", "The phonons' mesh has 1,210 wavevectors, and a listed mode's share of the heat is that of all its equivalent wavevectors together. The modes nearest Γ also stand for the longer waves that the mesh misses, so their shares, and those of the lowest frequencies, depend on the mesh. The four-phonon rates are sampled at random, so the lifetime and share of a mode that is scattered mostly that way can be far off.", "Tunnelling between branches is in the conductivity, and is left out of the shares of the heat and of the medians.", "The grains' walls are taken to scatter every phonon. The values by axis within one grain have the bulk crystal's tunnelling.", "Wavevectors q are in the reciprocal axes of the conventional cell.", "The values leave out spin–orbit coupling.", "The remaining notes are on the crystal's structure and ground state.", "The gap in r²SCAN is typically 20 to 30% too narrow, by our tests."], "values": {"conductivity_W_per_m_K": 16, "conductivity_by_axis_W_per_m_K": {"a": 16, "b": 16, "c": 14}, "isotopically_pure_conductivity_W_per_m_K": 17, "conductivity_in_100_nm_grains_W_per_m_K": 6.2, "conductivity_by_axis_within_one_100_nm_grain_W_per_m_K": {"a": 6.3, "b": 6.3, "c": 5.9}, "frequency_below_which_heat_is_carried_in_100_nm_grains_cm-1": {"50%": 75, "90%": 218}, "percent_of_heat_by_the_lowest_three_branches_in_100_nm_grains": 71, "lattice_thermal_diffusivity_mm2_per_s": 7.9, "isochoric_heat_capacity_MJ_per_m3_K": 1.97, "heat_carriers": {"median_free_path_nm": 160, "median_speed_km_per_s": 3.0, "median_lifetime_ps": 56, "percent_of_heat_capacity_that_carries_half_the_heat": 0.73}, "frequency_below_which_heat_is_carried_cm-1": {"50%": 62, "90%": 107}, "percent_of_heat_by_frequency_cm-1": {"0 to 40": 28, "40 to 60": 19, "60 to 80": 32, "80 to 100": 10, "100 to 120": 4, "120 to 140": 1, "140 to 160": 0, "160 to 180": 0, "180 to 200": 1, "over 200": 5}, "percent_of_heat_by_branch": {"1": 32, "2": 21, "3": 34, "4": 3, "5": 2, "6": 2, "7 to 24": 6}, "modes_that_carry_the_most_heat": [{"branch": 3, "at": "q = (1/11, 0, 0)", "equivalent_wavevectors": 4, "frequency_cm-1": 32, "speed_km_per_s": 5.6, "lifetime_ps": 300, "percent_of_heat": 9.3}, {"branch": 1, "at": "q = (1/11, 0, 1/5)", "equivalent_wavevectors": 8, "frequency_cm-1": 26, "speed_km_per_s": 3.0, "lifetime_ps": 350, "percent_of_heat": 5.7}, {"branch": 3, "at": "q = (0, 0, 1/5)", "equivalent_wavevectors": 2, "frequency_cm-1": 35, "speed_km_per_s": 5.5, "lifetime_ps": 190, "percent_of_heat": 3.2}, {"branch": 3, "at": "q = (1/11, 1/11, 0)", "equivalent_wavevectors": 4, "frequency_cm-1": 49, "speed_km_per_s": 5.8, "lifetime_ps": 97, "percent_of_heat": 2.8}, {"branch": 3, "at": "q = (2/11, 0, 0)", "equivalent_wavevectors": 4, "frequency_cm-1": 62, "speed_km_per_s": 5.1, "lifetime_ps": 140, "percent_of_heat": 2.6}, {"branch": 3, "at": "q = (2/11, 1/11, 0)", "equivalent_wavevectors": 8, "frequency_cm-1": 72, "speed_km_per_s": 4.8, "lifetime_ps": 76, "percent_of_heat": 2.5}, {"branch": 3, "at": "q = (1/11, 1/11, 1/5)", "equivalent_wavevectors": 8, "frequency_cm-1": 63, "speed_km_per_s": 5.6, "lifetime_ps": 50, "percent_of_heat": 2.5}, {"branch": 1, "at": "q = (1/11, 1/11, 0)", "equivalent_wavevectors": 4, "frequency_cm-1": 24, "speed_km_per_s": 3.0, "lifetime_ps": 300, "percent_of_heat": 2.3}], "heat_capacity_weighted_anharmonic_linewidth_percent_of_frequency": 0.79, "cubic_forces_at_classical_thermal_displacements_percent_of_harmonic": 22, "four_phonon_percent_of_heat_carrying_phonons_scattering": 15, "tunnelling_percent_of_conductivity": 1}, "structure": {"cell": {"a": 5.408, "c": 10.874}, "sites": [["Be", "4a", 0, 0, 0], ["Sn", "4b", 0, 0, 0.5], ["P", "8d", 0.1986, 0.25, 0.125]], "relaxed_in": "r²SCAN", "starting_structure": "a calculated one from the Materials Project"}, "ground_state": {"method": "r²SCAN", "program": "dft", "energy_above_hull_meV_per_atom": 5, "magnetic_order": "none"}, "notes_on_the_results": {"notes": ["The conductivity would be 20% higher without four-phonon scattering, and 1% lower in the relaxation-time approximation.", "Our own correction for the longest sound waves, which phono3py's mesh samples poorly, gives 13% of the conductivity.", "By the fitted force constants, the lowest optical mode at Γ is 106 cm⁻¹, moving the atoms mostly perpendicular to c, with 82% of its kinetic energy on Sn and 17% on P; and the lowest mode of the waves that double the cell, at q = (1/2, 1/2, 0), is 76 cm⁻¹, with 80% of its kinetic energy on Sn and 20% on P.", "A separate calculation of its harmonic spectrum, by frozen waves, found no imaginary mode at its own wavevectors."]}, "run_times": {"this_property": ["Drawing of randomly displaced supercells: 1 s on 4 vCPUs (AMD EPYC).", "r²SCAN single point, 134 runs: from 6 s (24 atoms, 9 k-points) to 53 s (40 atoms, 12 k-points) on 4 vCPUs, summing to 32 min.", "r²SCAN single point, 10 runs: from 4 s (40 atoms, 9 k-points) to 11 s (40 atoms, 12 k-points) on 16 vCPUs, summing to 72 s.", "r²SCAN DFPT permittivity and Born charges with their ground state (8 atoms, 147 k-points, 8×8×8 k-mesh for the density and further k-points of its own for the field's response): 21 s on 16 vCPUs (AMD EPYC).", "phono3py and FourPhonon, phonon Boltzmann transport with three-phonon scattering and randomly sampled four-phonon processes, after a fit of force constants to given forces (8 atoms, 1,210 three-phonon q-points): 3.1 min on 16 vCPUs (Intel Xeon).", "Together these used 3.4 vCPU-hours."]}}